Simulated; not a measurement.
{"formula": "WCr3B4", "space_group": "Imm2", "property": "magnetic ground state among collinear orders", "method": {"name": "r²SCAN", "program": "dft", "known_error": "On metals of V to Ni other than oxides and halides in our tests, it told rightly whether a magnet has a net moment or is an antiferromagnet in 82 of 96, made strong magnets' net moments 14% too large on average, and gave moments to 13 of 22 that have no magnetic order. Its competing phases and elements may have used any of our builds. Put on one zero, their energies agreed within 0.13 meV per atom in nine of ten, but about one magnetic run in fifty ended in another state."}, "notes": ["The moments are spins alone, and a site's is that within a sphere whose radius is about 0.4 of its atom's shortest bond.", "A label such as Cr2 counts that element's sites, in the structure's order.", "The values with spin–orbit coupling rest on a further run, with no atom moved and the spins started along c. All the others leave it out.", "r²SCAN puts the magnetic metals Cr, Fe and Co too low in energy beside many of their compounds, so one that has been made can seem unstable, most of all where that element is among its competing phases.", "Plain r²SCAN's moments in the antiferromagnetic metals that we tested were about right where the measured ones are large, but 1 to 2 μB too high where those are about 2 μB or less. Plain r²SCAN also gives moments, small or large, to many metals that have no magnetic order."], "caution": "Some of these results are doubtful; see the notes after them.", "values": {"magnetic_order": "antiferromagnetic", "kind_of_order_is_decided_in_this_method": true, "net_moment_μB_per_formula_unit": 0.0, "site_moments_μB": {"Cr2": [1.21, -1.21], "Cr3": [1.18, -1.18]}, "with_spin_orbit": {"sizes_of_spin_moments_μB": {"Cr": {"from": 0.0, "to": 1.22}}}, "without_it_on_the_same_k_points": {"sizes_of_spin_moments_μB": {"Cr": {"from": 0.0, "to": 1.22}}}, "list_of_orders": [{"order": "the ground state's order (spins opposed in half of the Cr2–Cr3 pairs at 2.68 Å, all of the Cr2–Cr2 pairs at 2.96 Å, all at 2.98 Å and all of the Cr2–Cr3 pairs at 6.33 Å)", "energy_meV_per_magnetic_atom": -42}, {"order": "spins opposed in half of the Cr2–Cr3 pairs at 2.68 Å, all of the Cr2–Cr2 pairs at 2.96 Å, all at 2.98 Å and none of the Cr2–Cr3 pairs at 6.33 Å (1.0 μB on Cr)", "energy_meV_per_magnetic_atom": -28}, {"order": "spins opposed in half of the Cr2–Cr3 pairs at 2.68 Å, none of the Cr2–Cr2 pairs at 2.96 Å, all at 2.98 Å and all of the Cr2–Cr3 pairs at 6.33 Å (0.3 to 0.8 μB on Cr)", "energy_meV_per_magnetic_atom": -12.5}, {"order": "no moments", "energy_meV_per_magnetic_atom": 0}]}, "structure": {"cell": {"a": 2.977, "b": 2.995, "c": 15.99}, "sites": [["W", "2a", 0, 0, 0], ["Cr", "2a", 0, 0, 0.3942], ["Cr", "2b", 0, 0.5, 0.2538], ["Cr", "2b", 0, 0.5, 0.6485], ["B", "2a", 0, 0, 0.5487], ["B", "2a", 0, 0, 0.8531], ["B", "2b", 0, 0.5, 0.1129], ["B", "2b", 0, 0.5, 0.7905]], "relaxed_in": "r²SCAN", "starting_structure": "a calculated one from the Open Quantum Materials Database"}, "ground_state": {"method": "r²SCAN", "program": "dft", "energy_above_hull_meV_per_atom": 7}, "notes_on_the_results": {"notes": ["By their coarse meshes of k-points, the list's energies can be several meV off.", "Spins are opposed in half of the Cr2–Cr3 pairs at 2.70 Å and in all of the Cr2–Cr2 pairs at 2.98 Å.", "This is the lowest state found from 24 collinear starts. The list's distances and energies, per magnetic atom, are from rougher runs with fewer k-points, on the structure relaxed from parallel spins. With the two compared states relaxed and with the full k-points, this state lies 50 meV per magnetic atom below the state without moments. The list leaves out further states, from −6.2 up. The atoms that count as magnetic here are 2/3 of the Cr."]}}